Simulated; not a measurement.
{"formula": "CoPdRh2O6", "space_group": "Cmmm", "property": "magnetic ground state among collinear orders", "method": {"name": "r²SCAN+U (U = 2.3 eV on Co)", "program": "dft", "known_error": "On oxides and halides with a U in our tests, it told rightly whether a magnet has a net moment or is an antiferromagnet in 158 of 184, missed measured ordered moments by 0.3 μB on average, and gave an order to 10 of 11 that really have none. Its competing phases and elements may have used any of our builds. Put on one zero, their energies agreed within 0.13 meV per atom in nine of ten, but about one magnetic run in fifty ended in another state."}, "notes": ["The moments are spins alone, and a site's is that within a sphere whose radius is about 0.4 of its atom's shortest bond. That holds only a third to three quarters of a 4d or 5d ion's spin.", "A label such as O1 counts that element's sites, in the structure's order.", "The polarisation is averaged over about 0.1 eV.", "Moments that are too large can reverse the polarisation's sign, as they do in iron."], "caution": "Some of these results are doubtful; see the notes after them.", "structure": {"cell": {"a": 7.07, "b": 9.93, "c": 3.104}, "sites": [["Co", "2a", 0, 0, 0], ["Pd", "2b", 0.5, 0, 0], ["Rh", "4f", 0.25, 0.25, 0.5], ["O", "4j", 0, 0.1484, 0.5], ["O", "8p", 0.2016, 0.368, 0]], "relaxed_in": "r²SCAN+U (U = 2.3 eV on Co)", "starting_structure": "a calculated one from the Open Quantum Materials Database"}, "values": {"magnetic_order": "ferrimagnetic", "kind_of_order_is_decided_in_this_method": true, "net_moment_μB_per_formula_unit": 1.35, "magnetisation_T": 0.14, "site_moments_μB": {"Co": 2.58, "Pd": -0.03, "Rh": -0.37, "O1": -0.06, "O2": -0.07}, "spin_polarisation_at_fermi_level_percent": 81, "list_of_orders": [{"order": "parallel spins on Co with Rh opposed", "energy_meV_per_magnetic_atom": 0}, {"order": "spins opposed in none of the Co–Co pairs at 3.10 Å and half at 6.09 Å", "energy_meV_per_magnetic_atom": 57}, {"order": "spins opposed in none of the Co–Co pairs at 3.10 Å and all at 6.09 Å", "energy_meV_per_magnetic_atom": 82}, {"order": "parallel spins (0.2 μB on Rh)", "energy_meV_per_magnetic_atom": 120}, {"order": "spins opposed in all of the Co–Co pairs at 3.10 Å and all at 6.09 Å (0.2 μB on Rh)", "energy_meV_per_magnetic_atom": 132}]}, "ground_state": {"method": "r²SCAN+U", "program": "dft", "energy_above_hull_meV_per_atom": 60}, "notes_on_the_results": {"notes": ["By their coarse meshes of k-points, the list's energies can be several meV off.", "This is the lowest state found from 13 collinear starts. The list's distances and energies, per Co, are from rougher runs with fewer k-points, on the structure relaxed from parallel spins. With the two compared states relaxed and with the full k-points, the best other state whose large spins aren't parallel lies 12.6 meV per Co higher. The list leaves out further states, from +114 up.", "The best other state, which lay at +57 meV per Co in the rougher runs, has relaxed into a structure that differs from the ground state's by a strain of up to 0.6% and shifts of up to 0.23 Å. A start with parallel spins that is relaxed from there reaches no clearly lower form.", "The electrons with a U may settle in several states, and this is the lowest that a search found in this cell. A run that starts from free atoms' orbitals, with high parallel spins, ends instead in another metallic state. That lies 12 meV per atom above the lowest state that a search of the orbitals finds, with both on a starting guess that a learned potential had relaxed and DFT hadn't.", "It isn't a half-metal: the minority spin has a gap of 1.20 eV, but the Fermi level lies 0.28 eV below it.", "The crystal comes out as a metal with its U, which suits insulators: a U favours moments, and an order of charges or orbitals that would open a gap can be missed.", "The ground state leaves out spin–orbit coupling, which is strong on Rh, and can change or remove the moments, and with them the order and any gap."]}}